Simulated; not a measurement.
{"formula": "SrSeO4", "space_group": "P2_1/c", "property": "band gap under pressure", "method": {"name": "r²SCAN, from cells of slightly less and more volume with the shape and atoms relaxed, at 0 K", "program": "dft", "known_error": "In our tests of r²SCAN on nine mostly stiff crystals without moments, the gap's dE/d ln V was on average 1.0 eV from the measured one and its dE/dP 7 meV per GPa, though a soft crystal's error per GPa can be many times that."}, "notes": ["The remaining notes are on the crystal's structure and ground state.", "The gap in r²SCAN is typically 20 to 30% too narrow, by our tests."], "values": {"gap_slope_with_pressure_meV_per_GPa": 41.0, "gap_slope_with_log_volume_eV": -2.47, "least_direct_gap_slope_with_log_volume_eV": -2.88, "hydrostatic_bulk_modulus_GPa": 60.4}, "structure": {"cell": {"a": 6.871, "b": 7.355, "c": 8.665, "beta": 127.03}, "sites": [["Sr", "4e", 0.1787, 0.1567, 0.2795], ["Se", "4e", 0.3085, 0.665, 0.1935], ["O", "4e", 0.1165, 0.6621, 0.6148], ["O", "4e", 0.1913, 0.5047, 0.2469], ["O", "4e", 0.3287, 0.6099, 0.0194], ["O", "4e", 0.4108, 0.2152, 0.1241]], "relaxed_in": "r²SCAN", "starting_structure": "a measured one from the Crystallography Open Database"}, "ground_state": {"method": "r²SCAN", "program": "dft", "energy_above_hull_meV_per_atom": 0, "band_gap_eV": 4.67, "magnetic_order": "none"}, "notes_on_the_results": {"notes": ["With 2% less and more volume (steps of 0.02 in ln V), and the shape and atoms relaxed, the pressure changes by +1.27 and −1.14 GPa, which is a bulk modulus of 60.4 GPa. Each 1% of volume changes a by 0.29%, b by 0.33% and c by 0.24%, and the angles too.", "The r²SCAN gap changes by +50 meV when squeezed and by −49 meV when stretched, so dE/d ln V is −2.47 eV and dE/dP is 41.0 meV per GPa.", "The least direct gap changes by +59 meV when squeezed and by −56 meV when stretched, so its dE/d ln V is −2.88 eV and its dE/dP is 47.7 meV per GPa."]}, "run_times": {"this_property": ["r²SCAN relaxation in a fixed cell, 7 runs (24 atoms, 120 k-points): from 19 s (3 steps) to 34 s (5 steps) on 16 vCPUs (AMD EPYC), summing to 2.9 min.", "r²SCAN single point with band energies, 3 runs (24 atoms): from 11 s (36 k-points, bands at 55 k-points) to 14 s (30 k-points, bands at 55 k-points) on 16 vCPUs (AMD EPYC), summing to 37 s.", "Together these used 57 vCPU-minutes."]}}